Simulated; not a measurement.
{"title": "The resistivity that dilute S adds to Ta", "method": "Plane-wave PAW DFT in our DFT code, at 570 eV with a Fermi–Dirac smearing of 0.1 eV. In a small cell of 64 sites, r²SCAN relaxed each defect from one or more shaken starts with no symmetry, and the lowest end was searched for lower electronic and magnetic states in each functional but LAK, which is run without spin, and only where r²SCAN finds no moment. A moment that gains under 0.01 eV is dropped. That form, and up to two within 0.2 eV of it, were then relaxed with their symmetry held in a large cell of 216 sites at the crystal's own lattice, which chose between them. The resistivity is that of a lone defect in the infinite metal, to all orders in the large cell's self-consistent potential (on 3×3×3 k-points), and is averaged over its equivalent sites and orientations. One at.% is one defect for each 100 of the crystal's atoms. PBEsol, RPBE and LAK take the same structure, scaled to their own volume of the crystal. It's the cold, dilute limit, with no phonons, clusters or Kondo effect, and with no spin–orbit coupling unless that is named.", "our tests": "In our r²SCAN tests on about ten symmetric defects in six good metals, a denser mesh or a smearing of 0.04 eV changed the resistivity by at most 2%, and a cell of half the size by at most 4% (or 5% for one very weak scatterer). On 28 impurities' places, about twice as many fresh starts of the same kinds found nothing lower by more than about 0.01 eV, but other kinds of start often did. The functionals' spread is no bound on the error. Every guest between the sites also had a separate search, which began with it in a host atom's place. That found a lower form for about one in twelve, all in compounds, and their records give that form or tell of it. About half of all the guests between the sites also had a wider search in VASP, which led to a form lower than ours for about 4% of them, so some of the rest probably have one too. Where H, B, C, N, O, F, P, S, Cl or Ar stands for a host atom, it was also searched from farther off that site. That found a lower form or pair at about one site in five, as their records say. Other guests had that search only in a few roomy hosts. About 600 of the searched sites also had a wider search in VASP, which led to a still lower form or pair at about 4% of them, so some of the rest probably have one too.", "lab check": "This method passed its lab check on elemental metals. The main method differed from the measured residual resistivities of 67 solutes and vacancies, in 12 elemental metals, by 30% on average, where our limit for passing is 35%. The 6 vacancies were off by a factor of 1.6 on average (5 too high), and the 12 solutes in cobalt by a factor of 1.6 on average (11 too low). The worst was a magnetic solute, too low by a factor of 4.9 in r²SCAN, but within a quarter in three other functionals. The main method differed from 6 less certain values, among them Ru's only two, by a factor of 2.3 on average. We found no measurement for Rh, Ir or a compound.", "host": {"formula": "Ta", "structure": "bcc", "space group": "Im-3m (229)", "a, b and c in r²SCAN, Å": [3.305, 3.305, 3.305]}, "defects": [{"defect": "S between the sites", "the added resistivity in the dilute limit, in µΩ·cm per at.%, as a mean over directions": {"r²SCAN": 7.82, "PBEsol": 7.2, "RPBE": 7.67, "LAK": 8.8}, "the methods' range, as % of their mean": 20, "that resistivity from the small cell, in r²SCAN": {"relaxed": 8.28, "relaxed, with spin–orbit coupling": 8.56}, "the relaxed defect, in r²SCAN": {"nearest atoms' distances from it, Å (and those of their sites in the perfect crystal)": ["2 Ta at 2.24 (1.65)", "4 Ta at 2.40 (2.34)"], "largest move of a host atom, Å": 0.58, "swelling of the crystal at a fixed number of sites, Å³, from the stress": 19.1, "Bader charge, e": -1.7}, "search": {"starts": 4, "of which ended in this form": 4}}, {"defect": "S bound to a vacancy on the Ta site", "the added resistivity in the dilute limit, in µΩ·cm per at.%, as a mean over directions": {"r²SCAN": 6.81, "PBEsol": 6.35, "RPBE": 6.85, "LAK": 7.95}, "the methods' range, as % of their mean": 23, "that resistivity from the small cell, in r²SCAN": {"relaxed": 6.9, "with the host's atoms left on their sites": 6.44, "relaxed, with spin–orbit coupling": 7.0}, "the relaxed defect, in r²SCAN": {"nearest atoms' distances from it, Å (and those of their sites in the perfect crystal)": ["4 Ta at 2.54 (2.51)", "1 Ta at 2.64 (2.56)"], "largest move of a host atom, Å": 0.12, "distance from the site's middle, Å": 0.74, "swelling of the crystal at a fixed number of sites, Å³, from the stress": -1.0, "Bader charge, e": -1.33}, "search": {"starts": 2, "of which ended in this form": 2}}], "where it sits": {"about": "Each place's energy over the lowest one's, in eV, with any host atom that it replaces returned to the crystal. Vibrations are left out, and this doesn't say how much dissolves.", "between the sites": {"r²SCAN": 0.0, "PBEsol": 0.0, "RPBE": 0.0}, "bound to a vacancy on the Ta site": {"r²SCAN": 0.65, "PBEsol": 0.42, "RPBE": 0.49}}, "series": ["The resistivity of S between the sites in conductors for wiring", "The resistivity of foreign atoms between the sites of Ta", "The resistivity of S in place of an atom in conductors for wiring", "The resistivity of foreign atoms on the Ta site of Ta"], "structures, in r²SCAN": {"crystal": {"primitive vectors, Å": [[-1.6527, 1.6527, 1.6527], [1.6527, -1.6527, 1.6527], [1.6527, 1.6527, -1.6527]], "atoms, Å": ["Ta 0 0 0"], "supercell, in primitive vectors": [[6, 0, 0], [0, 6, 0], [0, 0, 6]]}, "S between the sites": {"place in the crystal, Å": [1.653, 0.0, 0.0], "nearest atoms, from there": ["S 0 0 0", "Ta -2.237 0 0", "Ta 2.237 0 0", "Ta 0 1.696 -1.696", "Ta 0 -1.696 1.696", "Ta 0 1.696 1.696", "Ta 0 -1.696 -1.696", "Ta -1.687 3.314 0", "Ta -1.687 0 3.314", "Ta 1.687 3.314 0", "Ta 1.687 0 3.314", "Ta 1.687 0 -3.314", "Ta -1.687 -3.314 0", "Ta 1.687 -3.314 0", "Ta -1.687 0 -3.314", "Ta -3.419 -1.721 1.721", "Ta 3.419 1.721 -1.721", "Ta 3.419 -1.721 1.721", "Ta -3.419 1.721 -1.721", "Ta -3.419 1.721 1.721", "Ta 3.419 1.721 1.721", "Ta 3.419 -1.721 -1.721", "Ta -3.419 -1.721 -1.721"]}, "S bound to a vacancy on the Ta site": {"place in the crystal, Å": [0.0, 0.0, 0.0], "nearest atoms, from there": ["S 0 0 0.743", "Ta 1.601 1.601 -1.649", "Ta -1.601 1.601 -1.649", "Ta 1.601 -1.601 -1.649", "Ta -1.601 -1.601 -1.649", "Ta -1.668 -1.668 1.669", "Ta 1.668 -1.668 1.669", "Ta -1.668 1.668 1.669", "Ta 1.668 1.668 1.669", "Ta 3.36 0 0.003", "Ta -3.36 0 0.003", "Ta 0 3.36 0.003", "Ta 0 -3.36 0.003", "Ta 0 0 3.379", "Ta 0 0 -3.422", "Ta 3.284 3.284 -0.002", "Ta -3.284 3.284 -0.002", "Ta 3.284 -3.284 -0.002", "Ta -3.284 -3.284 -0.002", "Ta 0 3.278 -3.293", "Ta 0 -3.278 -3.293", "Ta 3.278 0 -3.293", "Ta -3.278 0 -3.293", "Ta 0 -3.305 3.304", "Ta -3.305 0 3.304", "Ta 3.305 0 3.304", "Ta 0 3.305 3.304"]}}, "run_times": ["r²SCAN relaxation of the perfect crystal in our DFT code (1 atoms): 8 s on 8 vCPUs (AMD EPYC).", "r²SCAN relaxations from several starts, without symmetry, in our DFT code, 2 runs (64 to 65 atoms): 1,821 to 4,069 s each on 16 vCPUs (AMD EPYC, Intel Xeon).", "r²SCAN search for lower electronic states in our DFT code, in which at least one calculation stopped for want of memory: 1,431 s on 16 vCPUs (AMD EPYC).", "r²SCAN search for lower electronic states in our DFT code (65 atoms): 93 s on one H100.", "PBEsol stresses of the perfect crystal, for its volume, in our DFT code (1 atoms): 8 s on 8 vCPUs (AMD EPYC).", "PBEsol search for lower electronic states in our DFT code, in which at least one calculation stopped for want of memory: 1,525 s on 16 vCPUs (Intel Xeon Platinum 8259CL).", "PBEsol search for lower electronic states in our DFT code (65 atoms): 38 s on one H100.", "RPBE stresses of the perfect crystal, for its volume, in our DFT code (1 atoms): 8 s on 8 vCPUs (AMD EPYC).", "RPBE search for lower electronic states in our DFT code, in which at least one calculation stopped for want of memory: 1,402 s on 16 vCPUs (Intel Xeon).", "RPBE search for lower electronic states in our DFT code (65 atoms): 39 s on one H100.", "r²SCAN relaxation in our DFT code, in which at least one calculation stopped for want of memory, 2 runs: 369 to 370 s each on 16 vCPUs (Intel Xeon, Intel Xeon 6975P-C).", "r²SCAN relaxation in our DFT code, 2 runs (216 to 217 atoms): 40 to 41 s each on one H100.", "r²SCAN residual resistivity in our DFT code, in which at least one calculation stopped for want of memory, 2 runs: 142 to 639 s each on 16 vCPUs (AMD EPYC, Intel Xeon).", "r²SCAN residual resistivity in our DFT code, 2 runs (216 to 217 atoms): 40 to 45 s each on one H100.", "PBEsol residual resistivity in our DFT code, in which at least one calculation stopped for want of memory, 2 runs: 122 to 718 s each on 16 vCPUs (Intel Xeon).", "PBEsol residual resistivity in our DFT code, 2 runs (216 to 217 atoms): 33 to 38 s each on one H100.", "RPBE residual resistivity in our DFT code, in which at least one calculation stopped for want of memory, 2 runs: 133 to 304 s each on 16 vCPUs (AMD EPYC).", "RPBE residual resistivity in our DFT code, 2 runs (216 to 217 atoms): 36 to 42 s each on one H100.", "LAK stresses of the perfect crystal, for its volume, in our DFT code (1 atoms): 8 s on 8 vCPUs (AMD EPYC).", "LAK residual resistivity in our DFT code, in which at least one calculation stopped for want of memory, 2 runs: 140 to 299 s each on 16 vCPUs (AMD EPYC 9755, Intel Xeon 6975P-C).", "LAK residual resistivity in our DFT code, 2 runs (216 to 217 atoms): 40 to 46 s each on one H100.", "r²SCAN residual resistivity in our DFT code, 3 runs (64 to 65 atoms): 123 to 241 s each on 16 vCPUs (AMD EPYC, Intel Xeon, Intel Xeon 6975P-C).", "r²SCAN+SOC residual resistivity in our DFT code, in which at least one calculation stopped for want of memory, 2 runs: 154 to 613 s each on 16 vCPUs (AMD EPYC, Intel Xeon 6975P-C).", "r²SCAN+SOC residual resistivity in our DFT code, 2 runs (64 to 65 atoms): 38 s each on one H100.", "r²SCAN single point on the perfect supercell in our DFT code, 2 runs (64 to 216 atoms): 75 to 133 s each on 16 vCPUs (AMD EPYC, Intel Xeon).", "PBEsol single point on the perfect supercell in our DFT code (216 atoms): 105 s on 16 vCPUs (AMD EPYC).", "RPBE single point on the perfect supercell in our DFT code (216 atoms): 124 s on 16 vCPUs (AMD EPYC).", "r²SCAN stresses of the perfect crystal, for its volume, in our DFT code (1 atoms): 9 s on 8 vCPUs (AMD EPYC).", "r²SCAN search for lower electronic states in our DFT code (64 atoms): 2,392 s on 16 vCPUs (Intel Xeon).", "PBEsol search for lower electronic states in our DFT code (64 atoms): 830 s on 16 vCPUs (AMD EPYC 9755).", "RPBE search for lower electronic states in our DFT code (64 atoms): 751 s on 16 vCPUs (Intel Xeon 6975P-C)."]}